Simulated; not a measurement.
{"formula": "KNaCl2", "space_group": "R-3m", "property": "spin–orbit splittings at the band edges", "method": {"name": "r²SCAN with spin–orbit coupling", "program": "dft", "known_error": "In our tests on 11 semiconductors with no atom heavier than tellurium, r²SCAN's split-off energies were typically 5% under the measured ones (in Carrier and Wei, arXiv:cond-mat/0403409), while its gaps are usually too narrow, and its spin splittings have had only one test against measurement (Sakano et al., arXiv:1205.3005)."}, "notes": ["The bands, and so the gap, were made self-consistent with spin–orbit coupling, with no atom moved.", "The crystal has an inversion, which with time reversal keeps every level twofold, so no band's spins are split.", "The remaining notes are on the crystal's structure and ground state.", "The gap of a halide in r²SCAN+rVV10 is typically 25 to 35% too narrow, by our tests."], "values": {"r²SCAN_gap_without_the_coupling_eV": 5.89, "r²SCAN_gap_with_the_coupling_eV": 5.85, "valence_top_at": "Γ", "conduction_bottom_at": "Γ", "valence_split_off_energy_eV": 0.12, "valence_spin_splitting_meV": 0, "valence_spin_splitting_coefficient_α_eV_Å": 0, "conduction_spin_splitting_meV": 0, "conduction_spin_splitting_coefficient_α_eV_Å": 0}, "structure": {"cell": {"a": 4.148, "c": 20.697}, "sites": [["K", "3a", 0, 0, 0], ["Na", "3b", 0, 0, 0.5], ["Cl", "6c", 0, 0, 0.2406]], "relaxed_in": "r²SCAN+rVV10", "starting_structure": "a calculated one from the Materials Project"}, "ground_state": {"method": "r²SCAN+rVV10", "program": "dft", "energy_above_hull_meV_per_atom": 18, "magnetic_order": "none"}, "notes_on_the_results": {"notes": ["Without the coupling, the valence edge at Γ has three levels within 14 meV. With it, the second pair of levels there lies 9.6 meV lower than the first, and the third 129 meV lower. That fits one threefold level which the crystal field has split, with a split-off energy of 124 meV, though the levels' orbitals weren't examined.", "Without the coupling, the conduction edge isn't a threefold level that lies clear of the other bands, so it gets no split-off energy."]}, "run_times": {"this_property": ["r²SCAN single point, 2 runs (4 atoms): 6 s (108 k-points) and 11 s (392 k-points) on 4 vCPUs (Intel Xeon).", "r²SCAN single point with band energies, 2 runs (4 atoms, 108 k-points): 7 s (bands at 3 k-points) and 8 s (bands at 68 k-points) on 4 vCPUs (Intel Xeon).", "r²SCAN+SOC single point with band energies (4 atoms, 108 k-points, with a search for the band edges over many further k-points): 5 s on 16 vCPUs (Intel Xeon).", "Together these used 3.5 vCPU-minutes."]}}